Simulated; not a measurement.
{"formula": "Sr4SbAsBr2", "space_group": "P2/m", "property": "effective masses", "method": {"name": "r²SCAN+rVV10 without spin–orbit coupling or phonons, as the bare bands' conductivity masses, averaged over each edge's carriers at 300 K", "program": "The DFT code and BoltzTraP2 26.3.1", "known_error": "In our tests against HSE06 with spin–orbit coupling, r²SCAN's mean masses were 8% off for the electrons of 12 semiconductors and 13% off for the holes of nine, which were mostly too light."}, "notes": ["A carrier's mass is the harmonic mean over directions.", "The distance to the next band is the least at one k-point, among the states within 0.1 eV of the edge.", "Spin–orbit coupling on its heavy atoms can change the masses markedly.", "The remaining notes are on the crystal's structure and ground state.", "The gap in r²SCAN+rVV10 is typically 20 to 30% too narrow, by our tests."], "structure": {"cell": {"a": 7.806, "b": 4.648, "c": 8.074, "beta": 110.2}, "sites": [["Sr", "2m", 0.2196, 0, 0.7311], ["Sr", "2n", 0.2234, 0.5, 0.2518], ["Sb", "1a", 0, 0, 0], ["As", "1f", 0, 0.5, 0.5], ["Br", "1e", 0.5, 0.5, 0], ["Br", "1g", 0.5, 0, 0.5]], "relaxed_in": "r²SCAN+rVV10", "starting_structure": "a calculated one from the Alexandria database"}, "values": {"electron_mass_mₑ": 0.43, "electron_masses_by_direction_mₑ": {"along b": 0.34, "at 3° from [101]": 0.43, "along [10−1]": 0.57}, "electron_density_of_states_mass_mₑ": 0.59, "effective_density_of_conduction_states_at_300_K_per_cm3": 1.2e+19, "conduction_bottom_at": "Γ", "distance_to_the_next_conduction_band_eV": 0.01, "hole_mass_mₑ": 1.0, "hole_masses_by_direction_mₑ": {"along b": 0.37, "at 9° from [101]": 4.0, "at 7° from [10−1]": 12}, "hole_density_of_states_mass_mₑ": 1.8, "effective_density_of_valence_states_at_300_K_per_cm3": 6.3e+19, "valence_top_at": "Γ", "distance_to_the_next_valence_band_eV": 0.1}, "ground_state": {"method": "r²SCAN+rVV10", "program": "dft", "energy_above_hull_meV_per_atom": 35, "magnetic_order": "none"}, "run_times": {"this_property": ["r²SCAN+rVV10 single point with band energies, 6 runs (8 atoms, 36 k-points): from 9 s (bands at 63 k-points) to 16 s (bands at 320 k-points) on 16 vCPUs (Intel Xeon), summing to 71 s.", "BoltzTraP2, band interpolation and Boltzmann transport (8 atoms, 4 bands, 650 irreducible k-points): 24 s on 4 vCPUs (Intel Xeon).", "Together these used 21 vCPU-minutes."]}}